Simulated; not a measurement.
{"material": "A free film of antipolar orthorhombic (Pbca) Hf0.5Zr0.5O2 with (001) faces, 2 layers of cations thick, at its crystal's own lattice, bare", "series": ["A free film of Hf0.5Zr0.5O2 with faces that come from the fluorite cube's {100}, 2 layers of cations thick, at its crystal's own lattice, bare. What changes is the phase and its face.", "A free film of antipolar orthorhombic (Pbca) Hf0.5Zr0.5O2 with (001) faces, at its crystal's own lattice, bare. What changes is the thickness.", "A free film of a compound in the phase antipolar orthorhombic (Pbca) with (001) faces, 2 layers of cations thick, at its crystal's own lattice, bare. What changes is the compound."], "method": "Plane-wave PAW DFT in VASP 6.6.1, with static nuclei and a 600 eV cutoff, on a neutral periodic film of Zr4Hf4O16 with 14 Å of vacuum and a dipole correction. It was cut from the crystal's r²SCAN+rVV10 structure (indexed on a cell of 10.024, 5.238 and 5.063 Å at 90.0°, 90.0° and 90.0°), with a face of 5.238 × 10.024 Å at 90.0°. Hf and Zr fill alternate planes, which cross the film. Energies are on a 2×1 k-mesh that is shifted off Γ. Levels are on a 2×2 one with Γ, which can miss a band's edge, and so are HSE06's energies, as differences from r²SCAN+rVV10's. One-shot HSE06 is HSE06's energy and levels on r²SCAN+rVV10's orbitals, without self-consistency. There is no vibrational energy, substrate or electrode. The learned potential PET-MAD, with an electrostatic term of ours, relaxed 1432 arrangements of a face on 5 cuts of the crystal, with the inside held, and then 89 whole films. It also relaxed 7 starts made from the forms that like films take at another thickness or strain, in a smaller cell or in a like compound, or from its own with Hf and Zr exchanged. This film comes from such a start. With steps from PET-MAD, r²SCAN+rVV10 relaxed 11 structures, and this is the lowest. The others ended +0.76, +1.08, +1.32, +1.32, +1.91, +1.91, +2.06, +2.06, +2.06 and +2.06 eV from it. No larger cell was searched, and no other phase unless this film or a like one fell into it. Every atom was free, with no symmetry. The other functionals' values are single points on that structure and on its crystal's. By our own marks, a film keeps its phase if at most a twentieth of its middle layers' bonds break, as few are new, and as vectors they lie within 0.35 Å of the crystal's on average. A bond that moves by over 1.2 Å counts as broken.", "known_errors": ["r²SCAN+rVV10's bare surface energies, as means over Wulff shapes, against 17 measured on oxides, nearly all by calorimetry on powders: 28% off on average (our mark is 25%), and 7 are too large in size; the changes between them are 79% off (mark 50%), and 37 of 49 go the right way. This missed our marks. The measurements disagree too: monoclinic ZrO2 has 3.45 J/m² by its heat of solution (Radha et al., 2009), and 1.93 by that of adsorbing water (Drazin and Castro, 2015).", "r²SCAN+rVV10's shifts of the outer atoms, against 18 from diffraction on TiO2, Al2O3, MgO and ZnO: 64% off on average (our mark is 40%), and 12 are too large in size; 16 of 18 have the right sign. This missed our marks.", "The crystals' ionisation energies in HSE06, one-shot or self-consistent, against 9 from photoemission on oxides and GaN: 7% off on average (our mark is 10%), and 3 are too large in size; the changes between them are 71% off (mark 50%), and 24 of 27 go the right way. This missed our marks.", "A search with twice the effort, from another seed, found a lower form, by over 0.02 J/m², in 0 of 40 bare films that keep their phase. The largest gain was 0.00 J/m², or 0% of their mean surface energy.", "The records give the forms so found, but a film with no such start may have missed as much.", "In PBEsol, Quantum ESPRESSO's energies for each area differ from VASP's by 1.1% on average, in 82 of our bare films.", "On average over the 306 of our bare Hf0.5Zr0.5O2 films that had both, one-shot HSE06 differs from self-consistent HSE06 by 0.2% in the energy for each area, +0.05 eV (+0.6%) in the ionisation energy and +0.13 eV (+2.4%) in the gap."], "doubts": ["Some of these results are doubtful; see the notes after them."], "thickness_at_the_crystal's_density_nm": 0.51, "r²SCAN+rVV10_phase": "Of the 28 bonds that its middle has as cut, it has broken 16, and it has made 0 new. As vectors they lie 1.47 Å from the crystal's. The coordination there is 4.7. So it has left its phase, as it was cut.", "energies": {"about": "The film's energy over that of its crystal, for the area of its two faces, so it's their mean.", "excess_energy_J_per_m2": {"r²SCAN+rVV10": 1.539, "r²SCAN": 1.272, "PBEsol": 1.198, "LDA": 1.498, "one-shot HSE06": 1.079, "HSE06": 1.077, "spread_as_percent_of_the_main_value": 30}, "the_compound's_usual_phase": "monoclinic (P2₁/c)", "the_film's_energy_over_that_phase's_crystal_meV_per_cation": {"r²SCAN+rVV10": 1282.9, "r²SCAN": 1083.6, "PBEsol": 1022.3, "LDA": 1254.5, "one-shot HSE06": 938.8, "HSE06": 938.0}, "its_own_crystal's_part_of_that_meV_per_cation": {"r²SCAN+rVV10": 22.0, "r²SCAN": 41.3, "PBEsol": 41.1, "LDA": 27.2, "one-shot HSE06": 55.1, "HSE06": 55.9}}, "r²SCAN+rVV10_stress": {"about": "The film's stress beyond its crystal's, as the mean of its two faces. It's positive where a face would shrink, and x is along the cell's first axis.", "excess_stress_N_per_m": {"xx": 0.32, "yy": 1.27, "xy": 0.0}}, "levels_eV": {"the_top's_vacuum_over_the_bottom's": {"r²SCAN+rVV10": 0.0, "r²SCAN": 0.0, "PBEsol": 0.0, "LDA": 0.0, "HSE06": 0.0}, "about_the_edges": "Against the vacuum beside each face. The film's own edges are its last filled and first empty levels, wherever in the film they lie.", "the_film's_own_edges": {"r²SCAN+rVV10": {"top": {"ionisation_energy": 8.13, "electron_affinity": 3.0}, "bottom": {"ionisation_energy": 8.13, "electron_affinity": 3.0}, "gap": 5.13}, "one-shot HSE06": {"top": {"ionisation_energy": 8.88, "electron_affinity": 2.55}, "bottom": {"ionisation_energy": 8.88, "electron_affinity": 2.55}, "gap": 6.33}, "HSE06": {"top": {"ionisation_energy": 8.87, "electron_affinity": 2.64}, "bottom": {"ionisation_energy": 8.87, "electron_affinity": 2.64}, "gap": 6.23}}}, "r²SCAN+rVV10_structure": {"about": "Coordinations are Hoppe's effective ones, with their weighted bond lengths. An anion's charge is Bader's, with its hydrogens'. A face's anions are those down to 1.2 Å under its outer layer of cations.", "space_group_within_0.05_A": "P2_1/m", "its_cut_leaves_two_like_faces": true, "the_crystal": {"coordination": 6.9, "bond_A": 2.141, "bader_charge_e": 2.67, "anions": ["8 O on 3 cations at 2.11 Å, -1.33 e", "8 O on 4 cations at 2.18 Å, -1.34 e"]}, "layers_of_cations_from_the_top": {"coordination": [4.7, 4.7], "bond_A": [2.037, 2.037], "bader_charge_e": [2.58, 2.58]}, "spacings_between_them_A": [2.761], "their_changes_from_the_crystal's_percent": [9.1], "each_face's_anions_and_any_foreign_ones_inside": {"top": ["5 O on 2 cations at 1.97 Å, -1.25 e", "1 O on 3 cations at 2.13 Å, -1.34 e", "2 O on 4 cations at 2.19 Å, -1.37 e"], "bottom": ["5 O on 2 cations at 1.97 Å, -1.25 e", "1 O on 3 cations at 2.13 Å, -1.34 e", "2 O on 4 cations at 2.19 Å, -1.37 e"]}, "cell_A": [[5.238, 0.0, 0.0], [0.0, 10.024, 0.0], [0.0, 0.0, 19.6]], "fractional_positions": {"O": "0.2302 0.0441 0.6431; 0.2301 0.7038 0.6431; 0.1974 0.3739 0.5999; 0.6975 0.5276 0.5758; 0.6975 0.2202 0.5757; 0.8200 0.8740 0.5598; 0.3377 0.7382 0.5149; 0.3376 0.0096 0.5149; 0.1610 0.5096 0.4851; 0.1609 0.2381 0.4851; 0.6787 0.3739 0.4402; 0.8011 0.7202 0.4243; 0.8011 0.0275 0.4242; 0.3013 0.8738 0.4002; 0.2689 0.2037 0.3570; 0.2683 0.5440 0.3569", "Zr": "0.1682 0.8740 0.5939; 0.8646 0.3740 0.5295; 0.6340 0.8739 0.4705; 0.3304 0.3739 0.4062", "Hf": "0.3361 0.5643 0.5792; 0.3361 0.1836 0.5792; 0.1625 0.6835 0.4208; 0.1625 0.0642 0.4208"}}, "notes_on_the_results": {"doubts": ["This film has left the phase that it was cut from, so its values are those of the lowest form that was found, and its energy for each area isn't that phase's surface energy. "]}, "run_times": ["a crystal's r²SCAN+rVV10 relaxation in VASP, with steps from PET-MAD, 6 runs (12 to 24 atoms): 246 to 776 s each on 16 vCPUs (AMD EPYC, Intel Xeon).", "a search of the faces with the learned potential PET-MAD, 6 runs (24 atoms): 114 to 333 s each on 16 vCPUs (AMD EPYC, Intel Xeon).", "a film's r²SCAN+rVV10 relaxation in VASP, with steps from PET-MAD, 13 runs (24 atoms): 162 to 2,172 s each on 16 vCPUs (AMD EPYC, Intel Xeon).", "relaxations with the learned potential PET-MAD, 4 runs (24 atoms): 26 to 76 s each on 8 vCPUs (AMD EPYC, Intel Xeon).", "a film's single points in VASP, in r²SCAN+rVV10, r²SCAN, PBEsol and the LDA, with Bader's charges by critic2 (24 atoms): 398 s on 16 vCPUs (Intel Xeon).", "a film's one-shot HSE06 single point in VASP, after one in r²SCAN+rVV10 (24 atoms): 265 s on 16 vCPUs (AMD EPYC).", "a film's HSE06 single point in VASP, after one in r²SCAN+rVV10 (24 atoms): 881 s on 32 vCPUs (AMD EPYC).", "a crystal's single points in VASP, in r²SCAN+rVV10, r²SCAN, PBEsol and the LDA, with Bader's charges by critic2 (24 atoms): 455 s on 8 vCPUs (AMD EPYC).", "a crystal's one-shot HSE06 single point in VASP, after one in r²SCAN+rVV10, 2 runs (24 atoms): 251 to 337 s each on 16 vCPUs (AMD EPYC).", "a crystal's HSE06 single point in VASP, after one in r²SCAN+rVV10, 3 runs (12 to 24 atoms): 929 to 4,699 s each on 32 vCPUs (AMD EPYC).", "a crystal's single points in VASP, in r²SCAN+rVV10, r²SCAN, PBEsol and the LDA, with Bader's charges by critic2, 2 runs (12 to 24 atoms): 322 to 362 s each on 16 vCPUs (AMD EPYC).", "a crystal's one-shot HSE06 single point in VASP, after one in r²SCAN+rVV10 (12 atoms): 210 s on 8 vCPUs (AMD EPYC)."]}